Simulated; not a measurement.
{"formula": "Zr2Au6Al", "space_group": "C2/m", "property": "Mössbauer parameters", "of": {"nucleus": "197Au"}, "method": {"name": "r²SCAN", "program": "dft", "known_error": "Those of linear gold(I) were 11 to 38% too small, and those of square-planar gold(III) up to 1.9 mm/s off, most of all where the measured one is near zero."}, "notes": ["Spin–orbit coupling is left out, which can move the gradients at and beside Au. In our tests it moved some heavy elements' by next to nothing, and Bi's in Bi₂Se₃ by over half.", "Where the asymmetry is near 1, the signs and Vzz's axis say little.", "The line was fitted to shifts from −1.47 to +2.45 mm/s, so one outside that range may be further off."], "values": {"sites": {"Au1": {"isomer_shift_mm_per_s": null, "quadrupole_splitting_mm_per_s": -1.09, "Vzz_1e21_V_per_m2": -8.98, "asymmetry": 0.97, "Vzz_axis": "along its bonds to Al and Au"}, "Au2": {"isomer_shift_mm_per_s": null, "quadrupole_splitting_mm_per_s": -1.4, "Vzz_1e21_V_per_m2": -11.9, "asymmetry": 0.83, "Vzz_axis": "at 87° to its shortest bond (to Zr)"}}}, "structure": {"cell": {"a": 4.996, "b": 15.192, "c": 4.944, "beta": 119.42}, "sites": [["Zr", "4g", 0, 0.1629, 0], ["Au", "4i", 0.3313, 0, 0.1706], ["Au", "8j", 0.1695, 0.3363, 0.3343], ["Al", "2c", 0, 0, 0.5]], "relaxed_in": "r²SCAN", "starting_structure": "a calculated one from the Alexandria database"}, "ground_state": {"method": "r²SCAN", "program": "dft", "energy_above_hull_meV_per_atom": 35, "magnetic_order": "none"}, "notes_on_the_results": {"notes": ["The parameters are for atoms at rest. Velocities are for the γ ray of 77.3 keV. The splitting has the sign of eQVzz, for the ground level's tabulated quadrupole moment Q of +547 mb (Stone, IAEA, INDC(NDS)-0833, 2021). A site's number counts its element's sites in the structure's order.", "At Au1 the isomer shift comes out as +2.82 mm/s.", "At Au2 the isomer shift comes out as +3.85 mm/s.", "By Löwdin's projections in the DFT code, Au1's d orbitals hold 9.63 electrons, and dxy + dx²−y² − (dxz + dyz)/2 − dz² is +0.03, with z along the axis of Vzz; Au2's d orbitals hold 9.58 electrons, and dxy + dx²−y² − (dxz + dyz)/2 − dz² is +0.04, with z along the axis of Vzz. These counts move charge from anions to cations, so they compare only between sites with like neighbours, and to about 0.03 electron. A positive imbalance makes Vzz more positive, but uneven p orbitals, which aren't counted, often outweigh it.", "The isomer shift is against a source in Pt, from the density at the nucleus by a straight line that is fitted to the measured shifts of 12 sites. It misses those by nearly a fifth of their range, so the shift isn't given as a value."]}, "run_times": {"this_property": ["r²SCAN single point with electric field gradients (9 atoms, 3,072 k-points): 36 s on 16 vCPUs (Intel Xeon).", "r²SCAN single point with electric field gradients on a coarser k-mesh as a check (9 atoms, 1,404 k-points): 1.8 min on 4 vCPUs (Intel Xeon).", "r²SCAN single point (9 atoms, 600 k-points): 18 s on 16 vCPUs (AMD EPYC).", "Together these used 21 vCPU-minutes."]}}